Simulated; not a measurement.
{"formula": "ZnGeN2", "space_group": "Pna2_1", "property": "Seebeck coefficient against doping and temperature", "of": {"carriers": "holes"}, "method": {"name": "Boltzmann equation at a constant relaxation time, on r²SCAN's bands with spin–orbit coupling", "program": "The DFT code and BoltzTraP2 26.3.1", "known_error": "In our only tests with gaps over 1 eV in r²SCAN, on three oxides and TiCoSb, whose gaps reach 2.2 eV, it fell short of all 14 measured coefficients, typically by a third."}, "notes": ["BoltzTraP2 interpolated the bands from 122 k-points that symmetry leaves distinct, and misses further points near the edges by about 1 meV.", "Each mass is that of one parabolic band with as many holes and the same conductivity or Seebeck coefficient.", "The values without an axis are for grains of all orientations side by side.", "While one sign of carrier conducts, the coefficient depends on how the relaxation time changes with energy, and not on its length. The second set of values has scattering in proportion to the density of states, which in doped crystals missed measurements by more, nearly always falling short, and sometimes had the wrong sign.", "Doping only moves the Fermi level in the static crystal's bands, which is crude at 10²¹ per cm³. Phonon drag and polarons are left out, and whether the crystal can be so doped or so heated isn't calculated.", "The remaining notes are on the crystal's structure and ground state.", "The gap in r²SCAN is typically 20 to 30% too narrow, by our tests."], "caution": "Some of these results are doubtful; see the notes after them.", "structure": {"cell": {"a": 5.447, "b": 6.425, "c": 5.187}, "sites": [["Zn", "4a", 0.0837, 0.1245, 0], ["Ge", "4a", 0.0766, 0.6254, 0.0009], ["N", "4a", 0.0661, 0.61, 0.3596], ["N", "4a", 0.0979, 0.1403, 0.393]], "relaxed_in": "r²SCAN", "starting_structure": "a measured one from the Crystallography Open Database"}, "values": {"net_doping_per_cm3": [1e+18, 1e+19, 1e+20, 1e+21], "seebeck_coefficient_microvolt_per_K": {"300 K": [568, 373, 201, 87], "600 K": [704, 507, 315, 149], "900 K": [770, 571, 375, 191]}, "seebeck_coefficient_with_scattering_by_density_of_states_microvolt_per_K": {"300 K": [475, 280, 112, 44], "600 K": [602, 405, 218, 81], "900 K": [676, 478, 284, 116]}, "seebeck_coefficient_by_axis_microvolt_per_K": {"a": {"300 K": [536, 341, 170, 73], "600 K": [672, 474, 284, 132], "900 K": [747, 549, 354, 179]}, "b": {"300 K": [612, 415, 230, 91], "600 K": [722, 524, 328, 150], "900 K": [774, 576, 379, 189]}, "c": {"300 K": [615, 419, 239, 101], "600 K": [740, 542, 346, 167], "900 K": [794, 595, 398, 207]}}, "conductivity_over_relaxation_time_1e18_per_ohm_m_s": {"300 K": [0.021, 0.21, 1.9, 16], "600 K": [0.017, 0.17, 1.7, 15], "900 K": [0.015, 0.15, 1.4, 13]}, "conductivity_over_relaxation_time_by_axis_1e18_per_ohm_m_s": {"a": {"300 K": [0.036, 0.35, 2.9, 18], "600 K": [0.022, 0.22, 2.1, 16], "900 K": [0.017, 0.17, 1.7, 14]}, "b": {"300 K": [0.015, 0.15, 1.5, 16], "600 K": [0.015, 0.15, 1.5, 15], "900 K": [0.014, 0.14, 1.4, 13]}, "c": {"300 K": [0.012, 0.12, 1.2, 14], "600 K": [0.013, 0.13, 1.3, 14], "900 K": [0.013, 0.13, 1.3, 13]}}, "fermi_level_below_the_valence_band_top_eV": {"300 K": [-0.1, -0.04, 0.03, 0.15], "600 K": [-0.28, -0.16, -0.04, 0.12], "900 K": [-0.48, -0.31, -0.12, 0.08]}, "conductivity_mass_in_electron_masses": {"300 K": [1.4, 1.4, 1.5, 1.8], "600 K": [1.7, 1.7, 1.7, 1.9], "900 K": [1.9, 1.9, 1.9, 2.1]}, "seebeck_mass_in_electron_masses": {"300 K": [1.8, 1.8, 2.1, 3.1], "600 K": [2.6, 2.6, 2.7, 3.0], "900 K": [2.8, 2.8, 2.9, 3.0]}, "highest_power_factor_over_relaxation_time_1e10_W_per_m_K2_s": {"300 K": 12, "600 K": 33, "900 K": 49}, "doping_at_that_power_factor_per_cm3": {"300 K": 9e+20, "600 K": 1e+21, "900 K": 1e+21}, "seebeck_coefficient_at_that_power_factor_microvolt_per_K": {"300 K": 92, "600 K": 149, "900 K": 191}, "with_a_coefficient_of_at_least_100_microvolt_per_K": {"highest_power_factor_over_relaxation_time_1e10_W_per_m_K2_s": {"300 K": 12}, "doping_at_that_power_factor_per_cm3": {"300 K": 7e+20}, "seebeck_coefficient_at_that_power_factor_microvolt_per_K": {"300 K": 101}}, "gap_of_these_bands_eV": 2.3}, "ground_state": {"method": "r²SCAN", "program": "dft", "energy_above_hull_meV_per_atom": 0, "magnetic_order": "none"}, "notes_on_the_results": {"notes": ["The bands have a gap of 2.30 eV, against a gap of 2.30 eV without spin–orbit coupling.", "Within 0.3 eV of their top, the valence bands have maxima at Γ (one valley), at Γ (one valley, 0.06 eV lower) and at Γ (one valley, 0.09 eV lower).", "The highest power factor is sought among the dopings of 10¹⁷ to 10²¹ per cm³ that give the coefficient the carriers' own sign, and leave the Fermi level within 0.5 eV of the gap. At 600 and 900 K it is still rising at one of those limits. At 300 K its coefficient is under 100 μV/K in size, so the carriers' own conduction of heat would leave a poor thermoelectric."]}, "run_times": {"this_property": ["r²SCAN+SOC single point with band energies, 4 runs (16 atoms, 54 k-points): from 58 s (bands at 9 k-points) to 1.8 min (bands at 54 k-points) on 16 vCPUs (AMD EPYC), summing to 5.7 min.", "BoltzTraP2, band interpolation and Boltzmann transport (16 atoms, 16 bands, 122 irreducible k-points): 13 s on 4 vCPUs (Intel Xeon).", "BoltzTraP2, band interpolation and search for valleys (16 atoms, 16 bands, 122 irreducible k-points): 9 s on 4 vCPUs (Intel Xeon).", "Together these used 93 vCPU-minutes."]}}